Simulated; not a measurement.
{"step": "MoO(OH)Cl2* + H* → MoOCl2* + H2O*", "face": "Mo(321)", "about": "Part of a network of reactions for the thermal atomic layer deposition of Mo on itself. The slab was cut from the crystal at rev-vdW-DF2's lattice (a = 3.149 Å), and is 8.2 Å thick, with its lowest 45% of atoms held. It has narrow (110) terraces, between close-packed steps. In rev-vdW-DF2's tests of this slab with Cl, CO and an adatom, a finer k-mesh than the energies' moved an energy of adsorption by up to 0.02 eV (0.9%), a wider cell (where the site was the same) by 0.010 eV (0.5%), and more held layers by 0.007 eV (0.4%), where the percentages are of those energies' mean size.", "method": "Plane-wave PAW DFT in our DFT code. rev-vdW-DF2 made the structures and vibrations, from starts that learned potentials proposed, and r²SCAN+rVV10, optB88-vdW and RPBE are single points on those structures. optB88-vdW is close kin to rev-vdW-DF2, so their agreement shows little, and RPBE has no dispersion, so it binds large fragments too weakly. A star marks what is adsorbed. Each fragment is alone in its cell on a clean face, where a film that grows is crowded and rough. Energies are electronic, with no zero-point energy unless they say so. The slab is Mo66, with its lowest 30 atoms held, in a cell of 1.11 nm² by 25 Å, with a dipole correction. Its k-mesh is 2×2 shifted for structures and 3×3 for energies, which are extrapolated from a Gaussian smearing of 0.2 eV. Each energy had a search for lower electronic states. rev-vdW-DF2's also tested for a magnet, and the other methods have spin only where it found one. Wavenumbers are with the slab held still, so by the reduced mass the stretch of a bond to one of its atoms is too low, by up to about half where that atom is much the lighter. Reactants and products are each at their lowest found, and apart, from runs that aren't among those timed here. Atoms count as bonded within 1.22 times the sum of their covalent radii plus 0.1 Å, and hollows of different stacking aren't told apart.", "search": "The learned potential PET-MAD began 36 scans and 80 guesses with the bonds half made, and refined the lowest. Another learned potential climbed from 32 copies of the lowest tops. DFT tried 3 of the lowest paths, and a lower one may exist. Moves between sites and conformers are taken to be faster than the step. One calculator jumped between all these structures, which is the likely cause of any warning on its trajectory's energy.", "known_errors": ["Against 15 barriers of small molecules on Ru, Rh, Ir and NiAl, derived from measurements (three are those of functionals that match molecular beams, one of them RPBE), the mean absolute error was 0.41 eV (46% of the mean size) in rev-vdW-DF2, 0.50 (55%) in r²SCAN+rVV10, 0.35 (39%) in optB88-vdW and 0.16 (18%) in RPBE. On average rev-vdW-DF2 put the 7 from the gas 0.56 eV (77%) too low, the 5 splittings on the surface 0.29 eV (31%) too low and the 3 recombinations 0.28 eV (22%) too high. In rev-vdW-DF2, 29 differences between them of over 0.2 eV (0.87 on average) were 58% off, and 86% had the right sign. So rev-vdW-DF2 missed our pass mark (0.2 eV and 25%, with differences under 50% off and 85% right in sign). RPBE met it. Trends between faces are barely tested. No measured case had a halogen, a precursor or a large ligand, or was on Mo or a silicide.", "In all 26 whole reactions that were checked against tabulated enthalpies (of metal halides, carbonyls and RuO₄), all four methods put the way from the gaseous precursor to the film too far uphill, by a mean 1.6 to 1.9 eV a molecule (47% to 57% of the mean size). Their spread doesn't show this error, and how it's shared among the steps is unknown.", "A random 162 steps were searched again on PET-MAD alone, about three times as hard and from another seed. In rev-vdW-DF2 its top was over 0.1 eV lower (about 14% of a typical barrier) in 24, and that much higher in 11. Only 10 of the lower ones were converged saddles that lead to the products, and those were at most 0.5 eV lower.", "As a test of the program alone, VASP made r²SCAN+rVV10 single points on the same structures for 1099 steps of smaller fragments without spin. Its barriers differed from our DFT code's by a mean 0.004 eV (0.6% of their mean size), and by at most 0.03."], "outcome": "On the lowest proposed path DFT couldn't converge this step's saddle, so the barrier is only an estimate, which may be too high or too low. The top is no stationary point: DFT relaxed it with its reacting coordinates held where PET-MAD's path was highest, and with springs on any other bond within the adsorbate that was about to part. ", "reaction_energy_eV": {"rev-vdW-DF2": 1.26, "r²SCAN+rVV10": 1.45, "optB88-vdW": 1.32, "RPBE": 1.15, "range": "0.30 eV, 23% of their mean size (0.19 eV without RPBE)", "signs": "agree"}, "in_rev-vdW-DF2": {"apart": {"MoO(OH)Cl2*": "Mo to 6 Mo; Cl to 2 Mo (×2); O to 1 Mo; O to 2 Mo", "H*": "H to 2 Mo", "MoOCl2*": "Mo to 6 Mo; Cl to 2 Mo; Cl to 1 Mo; O to 3 Mo", "H2O*": "O to 1 Mo"}, "at_the_top": {"bonds_to_the_slab_Å": {"Mo1–Mo(s)": [2.56, 2.62, 2.63, 2.72, 3.38], "Cl2–Mo(s)": [2.63, 2.79, 2.88], "Cl3–Mo(s)": [2.49, 2.56], "O4–Mo(s)": [2.18, 2.21], "O6–Mo(s)": [2.03, 2.1], "H7–Mo(s)": [1.99, 2.05, 2.12]}, "own_bonds_Å": {"Mo1–Cl2": 2.51, "Mo1–Cl3": 2.81, "O4–H5": 0.99, "Mo1–O6": 2.04}, "bader_charge_e": -2.42, "bader_charges_e": {"Mo1": 0.64, "Cl2": -0.63, "Cl3": -0.58, "O4": -1.13, "H5": 0.53, "O6": -1.08, "H7": -0.17}, "work_function_eV": {"clean": 4.45, "with_it": 4.48}, "d_band_centre_of_the_bonded_atoms_when_clean_eV": -0.19, "largest_move_of_a_slab_atom_Å": 0.25, "wavenumbers_cm-1": "382i 98i 49 69 76 125 145 151 180 227 230 248 276 388 429 455 542 643 699 927 3393"}}, "notes": ["Past the top further bonds part, to give MoOCl* + H2O* + Cl*, so the path doesn't end at the equation's products, and any backward rate follows only from detailed balance."], "run_times": ["a search for a fragment's poses with the learned potential PET-MAD (72 atoms): 823 s on 16 vCPUs (AMD EPYC).", "a search for a step's saddles with the learned potential PET-MAD (73 atoms): 2,826 s on 16 vCPUs (AMD EPYC).", "rev-vdW-DF2 search for a saddle and its ends in our DFT code, with the learned potential PET-MAD choosing the steps (73 atoms): 6,336 s on 16 vCPUs (AMD EPYC).", "rev-vdW-DF2 relaxation of a slab in our DFT code (66 atoms): 29 s on 16 vCPUs (AMD EPYC).", "rev-vdW-DF2 single point on a slab in our DFT code, with a search for lower electronic states, 3 runs (66 to 73 atoms): 16 to 598 s each on 16 vCPUs (AMD EPYC).", "r²SCAN+rVV10 single point on a slab in our DFT code, with a search for lower electronic states, 2 runs (66 to 73 atoms): 117 to 224 s each on 16 vCPUs (AMD EPYC, Intel Xeon).", "optB88-vdW single point on a slab in our DFT code, with a search for lower electronic states, 2 runs (66 to 73 atoms): 36 to 89 s each on 16 vCPUs (AMD EPYC).", "RPBE single point on a slab in our DFT code, with a search for lower electronic states, 2 runs (66 to 73 atoms): 34 to 37 s each on 16 vCPUs (AMD EPYC).", "searches for saddles and their ends with a learned potential, and not DFT (73 atoms): 21 s on one shared H100.", "rev-vdW-DF2 force constants of an adsorbate by finite differences in our DFT code, 2 runs (73 atoms): 211 to 485 s each on 16 vCPUs (AMD EPYC, Intel Xeon)."]}